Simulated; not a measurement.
{"formula": "YCuTeS", "space_group": "P2_1/c", "property": "point defect", "of": {"defect": "Cu on Y's site"}, "method": {"name": "HSE06 supercell at one k-point, with the atoms held where r²SCAN left them after a search in PBEsol, and corrected for its size", "program": "VASP 6.6.1, with our DFT code for the band gap and the permittivities, and pydefect 0.10.1 for the correction"}, "notes": ["Charges from +2 to −4 were calculated, in a supercell of 48 atoms whose images lie 9.7 Å apart. There, at one mean-value k-point, away from Γ, VASP relaxed 21 defect structures with PBEsol, and then, with r²SCAN, the best at each charge that the defect held. A relaxation stops, often at its first step in the second functional, once it is predicted to gain under 4 meV more in the first or 8 meV in the second, and that gain is counted. One that runs out of steps may have up to 50 meV left. The size correction (after Kumagai and Oba) uses a static permittivity of 20 to 37 by axis.", "Where Cu has a partly filled d or f shell, its levels are less sure, since its structures and spins come from semilocal functionals, and a hybrid too can misplace such a shell.", "Each charge's spin was chosen at a k-point that splits degenerate levels, and in PBEsol unless another came close there, so a higher one may be the true one. Only the nearest neighbours are listed, so longer bonds may be left out.", "The remaining notes are on the crystal's structure and ground state.", "r²SCAN puts Cu's and Ag's filled d levels too high, so such a compound's gap is typically 0.6 to 1.1 eV too narrow, and can close.", "With spin–orbit coupling a gap in r²SCAN is usually too narrow, so it needn't be nearer the real one than the gap without."], "caution": "Some of these results are doubtful; see the notes after them.", "structure": {"cell": {"a": 6.309, "b": 7.42, "c": 7.441, "beta": 92.73}, "sites": [["Y", "4e", 0.1377, 0.0227, 0.2699], ["Cu", "4e", 0.4229, 0.6543, 0.4637], ["Te", "4e", 0.3791, 0.1115, 0.7242], ["S", "4e", 0.0774, 0.7322, 0.4993]], "relaxed_in": "r²SCAN", "starting_structure": "a guess, made by putting other elements into another crystal's structure, and relaxing or resizing it with learned potentials"}, "values": {"host_band_gap_eV": 1.13, "stable_charges": [0, -1, -2], "transition_levels": [{"charges": "0/-1", "above_valence_band_eV": null, "below_conduction_band_eV": null}, {"charges": "-1/-2", "above_valence_band_eV": null, "below_conduction_band_eV": null}]}, "ground_state": {"method": "r²SCAN", "program": "our DFT code", "energy_above_hull_meV_per_atom": 35, "magnetic_order": "none"}, "notes_on_the_results": {"notes": ["VASP then ran HSE06 on three of the defect's structures and on the perfect cell, with the atoms held. Those are the states that were stable in r²SCAN or might become so, with any other spin that lay lowest in PBEsol but that neither of the two could hold, and the hybrid hasn't tested any other charge. The valence-band top is the perfect cell's highest level, moved by r²SCAN's step from its k-point to the true top, and the gap of 1.1 eV is HSE06's by our DFT code. These values leave out spin–orbit coupling, which narrows the ground state's gap by 0.10 eV.", "A carrier is widely spread in the hybrid. In so small a cell its exchange with itself and the size correction then make its level too deep, so that isn't settled. In our tests such acceptors came out 0.15 to 0.35 eV deeper than measured.", "As the Fermi level rises through the gap, the defect's charge goes from 0 to −1, then −2. (0/−1) isn't settled, and came out 0.10 eV above the valence-band top and 1.03 eV below the conduction-band bottom. (−1/−2) isn't settled, and came out 0.26 eV above the valence-band top and 0.87 eV below the conduction-band bottom. No positive state was found to be stable in the gap.", "Counting from the valence-band top, the study from r²SCAN's energies, in the same gap, has (0/−1) not settled; (−1/−2) at 0.13 eV.", "At a charge of −2, it has 2 S at 2.23 to 2.48 Å, 2 Cu at 2.49 Å and 2 Te at 2.71 to 2.81 Å, where Y had 4 S at 2.78 to 2.88 Å, 4 Te at 3.14 to 3.70 Å and 1 Cu at 3.25 Å (of which 3 Te are now 3.58 to 5.18 Å away and 2 S are now 4.28 to 4.44 Å away), and lies 1.9 Å off the site. At a charge of −1, with one unpaired electron and 36% of the atoms' spin on two Te, one Cu and one S, it has 2 S at 2.24 to 2.52 Å, 2 Cu at 2.48 Å and 2 Te at 2.74 Å, where Y had 4 S at 2.78 to 2.88 Å, 4 Te at 3.14 to 3.70 Å and 1 Cu at 3.25 Å (of which 3 Te are now 3.50 to 5.08 Å away and 2 S are now 4.19 to 4.39 Å away), and lies 1.8 Å off the site. At a charge of 0, it has 2 S at 2.25 to 2.50 Å, 2 Cu at 2.50 Å and 3 Te at 2.72 to 3.40 Å, where Y had 4 S at 2.78 to 2.88 Å, 4 Te at 3.14 to 3.70 Å and 1 Cu at 3.25 Å (of which 2 Te are now 4.36 to 4.99 Å away and 2 S are now 4.09 to 4.27 Å away), and lies 1.7 Å off the site.", "At a charge of 0 and −1 a carrier has a wide orbital, which in so small a cell gains up to 0.13 eV too much by exchange with itself, so it may be bound that much less."], "on_the_method": {"known_error": "This sort of defect wasn't checked systematically, but donors' levels deeper than 0.1 eV were 0.3 eV from measured ones on average, and anion vacancies' 0.5 eV."}}, "run_times": {"this_property": ["Our DFT code, r²SCAN single point (16 atoms, 36 k-points): 15 s on 4 vCPUs (Intel Xeon).", "Our DFT code, HSE06 single point with band energies (16 atoms, 54 k-points, bands at 1 k-point): 4.4 min on 16 vCPUs (AMD EPYC).", "Our DFT code, HSE06 single point (16 atoms, 54 k-points): 3.6 min on 16 vCPUs (AMD EPYC).", "Our DFT code, r²SCAN single point with band energies (16 atoms, 54 k-points, bands at 4 k-points): 19 s on 4 vCPUs (Intel Xeon).", "Our DFT code, r²SCAN DFPT Γ-point phonons, permittivity and Born charges with their ground state (16 atoms, 108 k-points, 441-point k-mesh for the density and further k-points of its own for the field's response): 6.4 min on 16 vCPUs (AMD EPYC).", "pydefect, finite-size charge corrections, 21 runs: 2 to 3 s each on 4 vCPUs, summing to 48 s.", "Its runs, timed or not, include those on the perfect crystal, and the semilocal search for the defect's structures."]}}